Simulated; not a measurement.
{"formula": "Cr3Am(BO3)4", "space_group": "C2", "property": "band gap", "method": {"name": "HSE06, without phonons or spin–orbit coupling", "program": "our DFT code", "known_error": "We have no test on such magnets, and in our tests on four magnetic dioxides of actinides HSE06 missed the measured gap by 0.3 eV on average."}, "notes": ["With americium this gap may depend on the code: in our one test, of its diiodide, VASP's was 0.4 eV narrower than our DFT code's.", "Excitations within a partly filled d shell can absorb light far below this gap.", "HSE06 with spin–orbit coupling isn't set up here for magnets.", "Spin–orbit coupling, which is left out, splits a partly filled f shell, and may change this gap markedly.", "Coordinates of k are in the reciprocal axes of the conventional cell.", "The remaining notes are on the crystal's structure and ground state.", "Nearly all the compounds of Am from which the hull is built are copies of like elements' compounds, so a missing competing phase is likelier than usual.", "A partly filled 5f shell has several states in r²SCAN, and a calculation can end in one that is up to 0.1 eV per atom above the lowest, with another gap and another ranking of the magnetic orders. An order of the 5f electrons can distort a crystal far more here than it really does: in our tests it strained a cubic one by 3.5%. In our tests against measurement, r²SCAN bound trivalent americium too weakly, by about 0.8 eV for each Am atom, and tetravalent by 0.4. So it can make americium divalent where it really isn't.", "The ground state's moments on americium are the spins alone, without the orbital moments that spin–orbit coupling brings. In trivalent americium, the usual kind, the orbital moment cancels the spin, so americium may really have no moment.", "r²SCAN puts the filled 5f levels of americium too high and the empty ones too low, so the real gap may be much wider than r²SCAN's, as it was by 1.5 to 2 eV in our tests of three dioxides.", "The ground state's two gaps alone don't show whether spin–orbit coupling has inverted the bands.", "r²SCAN+U can choose the wrong magnetic order, or give one to a crystal that really has none."], "caution": "The crystal's structure or ground state is in some doubt; see the notes after the results.", "structure": {"cell": {"a": 7.35, "b": 9.599, "c": 6.051, "beta": 112.33}, "sites": [["Cr", "2a", 0, 0, 0], ["Cr", "4c", 0.2242, 0.3312, 0.562], ["Am", "2a", 0, 0.5418, 0], ["B", "2b", 0, 0.055, 0.5], ["B", "2b", 0, 0.6115, 0.5], ["B", "4c", 0.2233, 0.274, 0.0614], ["O", "2b", 0, 0.1988, 0.5], ["O", "2b", 0, 0.4667, 0.5], ["O", "4c", 0.0715, 0.9824, 0.353], ["O", "4c", 0.0887, 0.6768, 0.3665], ["O", "4c", 0.1732, 0.346, 0.2242], ["O", "4c", 0.2073, 0.1339, 0.0274], ["O", "4c", 0.2123, 0.8534, 0.086]], "relaxed_in": "r²SCAN+U (U = 1 eV on Cr)", "starting_structure": "a guess, made by putting other elements into another crystal's structure, with its cell estimated from like compounds, by learned potentials and a fit to DFT's volumes"}, "values": {"band_gap_eV": 3.34, "gap_type": "direct", "valence_top_at": "zone-boundary point k = (0, 1, 0)", "conduction_bottom_at": "zone-boundary point k = (0, 1, 0)", "least_direct_gap_eV": 3.34, "band_gap_with_spin_orbit_eV": null, "sizes_of_the_largest_moments_within_atomic_spheres_μB": {"Am": 5.49, "Cr": 2.45}}, "ground_state": {"method": "r²SCAN+U", "program": "our DFT code", "energy_above_hull_meV_per_atom": 14, "band_gap_eV": 0.66, "band_gap_with_spin_orbit_eV": 0.41, "magnetic_order": "ferromagnetic", "kind_of_order_is_decided_in_this_method": false}, "notes_on_the_results": {"notes": ["Both edges belong to the majority spin.", "The remaining notes are on the crystal's structure and ground state.", "The crystal's relaxation began in space group R32 with 20 atoms in the primitive cell, and didn't keep that symmetry.", "The magnetic order is undecided, since the lowest states are too close to rank with confidence."]}, "run_times": {"this_property": ["Our DFT code, HSE06 single point with band energies, 2 runs (20 atoms, 45 k-points, bands at 7 k-points, spin-polarised): 3.0 to 3.6 min each on 16 vCPUs (AMD EPYC).", "Our DFT code, PBEsol+U single point, 2 runs (20 atoms, 18 k-points, spin-polarised): 26 to 42 s each on 4 vCPUs (Intel Xeon).", "Our DFT code, PBEsol+U search for the lowest filling of the orbitals (20 atoms, 18 k-points, spin-polarised, light settings): 1.8 min on 4 vCPUs (Intel Xeon).", "Together these used 2.0 vCPU-hours."]}}